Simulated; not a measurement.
{"subject": "Diffusion of one Pt adatom on bare monoclinic ZrO₂(-111)", "series": ["Adatoms on bare monoclinic ZrO₂(-111), in which the adatom changes", "Pt adatoms on bare faces of compounds and semiconductors, in which the substrate changes"], "substrate": "The cell has Zr₃₆O₇₂ and one adatom, in 11.97 × 12.18 Å at 114°, and is 24.3 Å high. The slab was cut from the bulk crystal, with 3 trilayers, of which the lowest is held. Its back is bare. Its lattice constants are r²SCAN+rVV10's. The clean slab was relaxed in each semilocal method, also from one random shake, which found nothing lower by over 0.02 eV.", "method": {"r²SCAN+rVV10": "Plane-wave PAW in the DFT code, with a cutoff of 570 eV (the middle of a smooth one), 2 × 2 k-points centred on Γ, Gaussian smearing of 0.01 eV extrapolated to zero, and a dipole correction. Spin is collinear, with a free moment. Each site and saddle is converged to 0.03 eV/Å on DFT's own forces, and each saddle's DFT curvature along its path is negative or nearly zero, unless a doubt says otherwise. Forces had an SCF tolerance of 1e-6 eV an atom, which is looser than the default. Each energy had the default, and the program's search for lower electronic states.", "rev-vdW-DF2": "Converged in the same way in the same cell, with a cutoff of 510 eV. Its points began at r²SCAN+rVV10's, and it had no search of its own for other sites or paths.", "PBEsol": "Converged in the same way in the same cell, with a cutoff of 510 eV. Its points began at r²SCAN+rVV10's, and it had no search of its own for other sites or paths.", "HSE06+D3(BJ)": "Single points on r²SCAN+rVV10's structures, at 510 eV, with the search for lower electronic states. D3 has its published weights, under which its coefficients can jump along a path, so the barriers are HSE06's without it. Only each route's highest saddle was repeated.", "search": "The learned potential PET-MAD-S v1.6.0, corrected to this case's 72 r²SCAN+rVV10 points, proposed the structures. From 30 unlike places it found 12 sites and traced 31 paths between sites. Exchange with the surface's atoms isn't covered. Every energy here is DFT's, but which sites a saddle joins, and the stability of each point in other directions, rest on that corrected potential. Routes that stop at a minimum beneath the surface weren't sought.", "left_out": "The energies have no zero-point or thermal part, and no spin–orbit coupling. The cell is neutral, and the surface has no defects but those named."}, "known_errors": ["Against 87 measured barriers on flat faces, mostly of metals, r²SCAN+rVV10's median error is 26% (0.08 eV), more often too high than too low, which misses our mark of 20%. Between cases that share an adatom or a substrate and differ by over 0.1 eV, it has the right order in 169 of 186 pairs, with a mean error of 47% of the mean difference. The measurements have errors too, and those of different laboratories sometimes differ severalfold. Only 9 of them aren't on metals (Ge(001), Si(001), TiO2(110), graphene), and there the median error is 31% (0.09 eV), or 26% in PBEsol.", "Against 26 measured adsorption energies of metal atoms, nearly all on metals, r²SCAN+rVV10's median error is 26% (0.53 eV; always guessing the measured median gives 15%), and it binds too strongly in 21. That misses our mark of 10%.", "A harder search from other starts, begun on another potential, was made for 19 random cases of this sort (4 slower ones, on the less symmetric faces above all, had not ended, and may do worse). It changed 1 of 18 barriers by over 0.03 eV (+0.12 eV), and 3 more had a value in only one of the searches. Rearranged structures are only met by chance, and it met one over 0.1 eV below the usual search's lowest in 4 of those cases. In one its lowest site was 0.1 eV (3%) lower.", "Thicker or wider slabs of this sort weren't tried with an adatom."], "meanings": "An adsorption energy is from the clean slab and the free atom, and is negative where the atom binds. A barrier for hopping is the highest saddle on the lowest route that was found from the adatom's lowest site to a copy of it, less that site's energy. A structure counts as rearranged, and not as a site, if an atom of the slab has left its place, or if the adatom lies over 2 Å below where it would touch the slab from above (by covalent radii).", "doubts": ["Some of these results are doubtful; see the notes after them."], "energies_eV": {"barrier for hopping, in the easiest direction": {"r²SCAN+rVV10": 1.02, "rev-vdW-DF2": 0.889, "PBEsol": 1.218, "HSE06": 0.915}, "adsorption energy": {"r²SCAN+rVV10": -3.258, "rev-vdW-DF2": -3.131, "PBEsol": -3.71, "HSE06+D3(BJ)": -3.008}, "adsorption energy in the rearranged structure": {"r²SCAN+rVV10": -3.939}}, "agreement_between_methods": ["The barrier for hopping spans 0.329 eV among these 4 methods, or 33% of their mean size.", "The adsorption energy spans 0.702 eV among these 4 methods, or 21% of their mean size.", "They agree on the sign of each energy that more than one of them gives."], "routes_in_r²SCAN+rVV10": {"barrier for hopping, in the easiest direction": "Routes of this height span the whole plane. On the corrected potential one of them has 5 moves, of 2.3, 1.9, 2.1, 1.9 and 1.7 Å, and advances by (0.7, 7.4) Å."}, "sites_and_saddles_in_r²SCAN+rVV10": {"lowest site": {"nearest_neighbours_A": "1 O at 2.03, 1 O at 2.13, 1 Zr at 2.43, 1 O at 2.44, 1 Zr at 2.71", "height_over_the_clean_slab's_outermost_atom_A": 0.12, "most_displaced_atom_of_the_slab": "O, by 1.20 Å, with its neighbours 1 Pt at 2.03, 1 Zr at 2.07, 1 Zr at 2.27 Å", "adatom's_Bader_charge_e": -0.03, "adatom's_Hirshfeld_moment_muB": 0.0, "highest_filled_and_lowest_empty_level_at_the_sampled_k_points_from_the_vacuum_eV": {"r²SCAN+rVV10": [-5.76, -2.94], "HSE06+D3(BJ)": [-6.28, -2.56]}, "atoms_around_the_adatom_A": "Pt 0.00 0.00 0.00; O -1.53 1.33 0.07; O 1.62 -1.11 -0.82; Zr -0.54 -1.99 -1.29; O 1.76 1.68 -0.11; Zr 0.08 2.52 -1.00; Zr 2.72 0.69 -1.52; O 1.04 1.59 -2.59; O -2.47 -1.12 -1.95; Zr -2.95 0.91 -1.37; O -1.71 2.42 -2.28; O 0.76 -3.55 -1.19; O -0.43 -1.94 -3.31; O -1.78 -3.39 -0.52; Zr 2.69 -2.84 -1.52"}, "saddle of the hop": {"energy_over_the_lowest_site_eV": 1.02, "nearest_neighbours_A": "1 O at 2.06, 1 Zr at 2.46", "height_over_the_clean_slab's_outermost_atom_A": 0.86, "most_displaced_atom_of_the_slab": "O, by 0.42 Å", "adatom's_Bader_charge_e": -0.01, "adatom's_Hirshfeld_moment_muB": 0.0, "highest_filled_and_lowest_empty_level_at_the_sampled_k_points_from_the_vacuum_eV": {"r²SCAN+rVV10": [-5.55, -3.44], "HSE06+D3(BJ)": [-6.1, -2.9]}, "adatom's_rough_share_of_the_motion_along_the_path": 0.7, "atoms_around_the_adatom_A": "Pt 0.00 0.00 0.00; O -0.05 -1.74 -1.09; Zr 1.40 -0.10 -2.01; O 0.53 2.32 -1.12; O -0.69 0.44 -2.80; O -2.95 -0.69 -0.84; Zr -1.83 -1.47 -2.28; Zr -1.21 2.44 -2.23; O 2.49 -1.84 -1.85; O 3.34 0.53 -1.96; O -3.14 1.91 -1.75; Zr 1.22 -3.57 -1.71"}, "rearranged structure": {"energy_over_the_lowest_site_eV": -0.681, "nearest_neighbours_A": "1 O at 1.94, 1 O at 2.13, 1 Zr at 2.58, 1 Zr at 2.78, 1 Zr at 2.96", "height_over_the_clean_slab's_outermost_atom_A": 0.37, "most_displaced_atom_of_the_slab": "O, by 1.82 Å, with its neighbours 1 Pt at 1.94, 1 Zr at 1.94 Å", "adatom's_Bader_charge_e": -0.13, "adatom's_Hirshfeld_moment_muB": 0.0, "highest_filled_and_lowest_empty_level_at_the_sampled_k_points_from_the_vacuum_eV": {"r²SCAN+rVV10": [-5.88, -3.04]}, "atoms_around_the_adatom_A": "Pt 0.00 0.00 0.00; O -1.92 -0.13 0.25; O 1.98 0.67 -0.40; Zr 0.75 2.01 -1.44; Zr 0.15 -2.32 -1.53; Zr -2.50 0.28 -1.56; O 2.14 -1.66 -1.69; O -1.15 1.78 -2.43; O -1.85 -1.67 -2.25; O 1.76 1.17 -2.94; Zr 3.32 0.02 -1.86; O -0.42 3.76 -0.88; O -1.09 -3.82 -0.82"}}, "clean_surface": {"band_edges_on_a_Γ_centred_2x2_mesh_from_the_vacuum_eV": {"r²SCAN+rVV10": [-6.85, -2.73], "HSE06+D3(BJ)": [-7.54, -2.34]}, "the_same_at_the_k_points_of_the_adatom's_runs,_which_can_miss_the_edges": {"r²SCAN+rVV10": [-6.85, -2.73], "HSE06+D3(BJ)": [-7.54, -2.34]}}, "free_atom": {"moment_muB": {"r²SCAN+rVV10": 2.0, "rev-vdW-DF2": 2.0, "PBEsol": 2.0, "HSE06+D3(BJ)": 2.0}, "has_fractional_occupations_in": ["rev-vdW-DF2", "PBEsol"]}, "notes_on_the_results": {"doubts": ["The search met a structure in which the atom has gone beneath the surface, or displaced or reacted with its atoms, and which is 0.68 eV lower in r²SCAN+rVV10. So any barriers are those of a metastable adatom, and the barrier to that structure, which wasn't calculated, may be lower.", "In r²SCAN+rVV10 a path between sites that is lower than the hop leads down into a rearranged structure, on the corrected potential. It wasn't counted as a hop, so the atom may well sink or react before it hops, and no rates are given."]}, "run_times": ["r²SCAN+rVV10 relaxation of a clean slab (108 atoms): 218 s on 16 vCPUs (AMD EPYC).", "search for sites and paths on the learned potential PET-MAD-S v1.6.0 (109 atoms): 6,214 s on 16 vCPUs (AMD EPYC).", "r²SCAN+rVV10 single points that steer the search in the DFT code, 24 runs (109 atoms): 302 to 1,268 s each on 16 vCPUs (AMD EPYC, AMD EPYC 9755, Intel Xeon, Intel Xeon 6975P-C).", "search for sites and paths on the learned potential PET-MAD-S v1.6.0, corrected to the DFT points so far, 4 runs (109 atoms): 5,102 to 9,177 s each on 16 vCPUs (AMD EPYC, Intel Xeon).", "r²SCAN+rVV10 points that settle a minimum, and its search for lower states, in the DFT code, 2 runs (109 atoms): 551 to 1,371 s each on 16 vCPUs (AMD EPYC, Intel Xeon).", "r²SCAN+rVV10 points that settle a saddle, and its search for lower states, in the DFT code, 4 runs (109 atoms): 648 to 1,903 s each on 16 vCPUs (AMD EPYC, Intel Xeon).", "r²SCAN+rVV10 single point of a clean slab, with the search for lower states, in the DFT code (108 atoms): 150 s on 16 vCPUs (AMD EPYC).", "r²SCAN+rVV10 states of a free atom in the DFT code (1 atoms): 323 s on 8 vCPUs (AMD EPYC).", "r²SCAN+rVV10 single point of a clean slab, for its band edges, in the DFT code (108 atoms): 8 s on one H200.", "r²SCAN+rVV10 single points for the adatom's vibrations in the DFT code, 3 runs (109 atoms): 324 to 440 s each on 16 vCPUs (AMD EPYC 9755, Intel Xeon 6975P-C, Intel Xeon Platinum 8488C).", "rev-vdW-DF2 relaxation of a clean slab, 2 runs (108 atoms): 67 to 206 s each on 16 vCPUs (AMD EPYC).", "rev-vdW-DF2 single point of a clean slab, with the search for lower states, in the DFT code (108 atoms): 173 s on 16 vCPUs (AMD EPYC).", "rev-vdW-DF2 states of a free atom in the DFT code (1 atoms): 52 s on 8 vCPUs (AMD EPYC).", "rev-vdW-DF2 points that settle a minimum, and its search for lower states, in the DFT code (109 atoms): 449 s on 16 vCPUs (AMD EPYC 9755).", "rev-vdW-DF2 points that settle a saddle, and its search for lower states, in the DFT code, 3 runs (109 atoms): 397 to 729 s each on 16 vCPUs (Intel Xeon 6975P-C).", "PBEsol relaxation of a clean slab, 2 runs (108 atoms): 64 to 181 s each on 16 vCPUs (AMD EPYC).", "PBEsol single point of a clean slab, with the search for lower states, in the DFT code (108 atoms): 227 s on 16 vCPUs (Intel Xeon).", "PBEsol states of a free atom in the DFT code (1 atoms): 22 s on 8 vCPUs (AMD EPYC).", "PBEsol points that settle a minimum, and its search for lower states, in the DFT code (109 atoms): 294 s on 16 vCPUs (Intel Xeon 6975P-C).", "PBEsol points that settle a saddle, and its search for lower states, in the DFT code, 3 runs (109 atoms): 355 to 797 s each on 16 vCPUs (Intel Xeon 6975P-C, Intel Xeon Platinum 8488C).", "HSE06+D3(BJ) single point of a clean slab, with the search for lower states, in the DFT code (108 atoms): 49 s on one H200.", "HSE06+D3(BJ) states of a free atom in the DFT code (1 atoms): 70 s on 8 vCPUs (AMD EPYC).", "HSE06+D3(BJ) single point of a clean slab, for its band edges, in the DFT code (108 atoms): 12 s on one H200.", "HSE06+D3(BJ) single points, with the search for lower states, in the DFT code (109 atoms): 143 s on one H100."]}